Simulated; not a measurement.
{"formula": "Sr2Mg2Sb3", "space_group": "C2/m", "property": "Mössbauer parameters", "of": {"nucleus": "121Sb"}, "method": {"name": "r²SCAN+rVV10", "program": "dft", "known_error": "In our tests its isomer shifts missed 16 measured ones by 0.5 mm/s on average, and its quadrupole couplings missed 83 measured ones of various elements, three of them Sb's, by 10% in the median."}, "notes": ["The parameters are for atoms at rest. Velocities are for the γ ray of 37.13 keV. The coupling is eQVzz, for the ground level's tabulated quadrupole moment Q of −543 mb (Stone, IAEA, INDC(NDS)-0833, 2021). A site's number counts its element's sites in the structure's order.", "The isomer shift is against InSb, from the density at the nucleus by a straight line that is fitted to the measured shifts of 16 sites. In our tests that line put InSb itself at +0.47 mm/s, and not at zero. How well it ranks similar crystals hasn't been tested.", "Spin–orbit coupling is left out, which can move the gradients at and beside Sb. In our tests it moved some heavy elements' by next to nothing, and Bi's in Bi₂Se₃ by over half.", "The remaining notes are on the crystal's structure and ground state.", "Without spin–orbit coupling, a narrow gap in r²SCAN+rVV10 of a compound of Sb, Te, Hg or Tl can be too wide as well as too narrow."], "values": {"sites": {"Sb1": {"isomer_shift_mm_per_s": 1.49, "quadrupole_coupling_mm_per_s": -1.68, "Vzz_1e21_V_per_m2": 3.83, "asymmetry": 0.13, "Vzz_axis": "at 48° to its shortest bond (to Mg)"}, "Sb2": {"isomer_shift_mm_per_s": 1.37, "quadrupole_coupling_mm_per_s": 2.35, "Vzz_1e21_V_per_m2": -5.37, "asymmetry": 0.42, "Vzz_axis": "along c"}, "Sb3": {"isomer_shift_mm_per_s": 0.74, "quadrupole_coupling_mm_per_s": -19.02, "Vzz_1e21_V_per_m2": 43.4, "asymmetry": 0.23, "Vzz_axis": "towards a neighbouring Sb"}}, "mean_isomer_shift_mm_per_s": 1.2}, "structure": {"cell": {"a": 17.389, "b": 4.718, "c": 13.083, "beta": 125.79}, "sites": [["Sr", "4i", 0.1091, 0, 0.4581], ["Sr", "4i", 0.233, 0, 0.832], ["Mg", "4i", 0.0859, 0, 0.1568], ["Mg", "4i", 0.4582, 0, 0.1834], ["Sb", "4i", 0.1197, 0, 0.9678], ["Sb", "4i", 0.3435, 0, 0.6894], ["Sb", "4i", 0.4179, 0, 0.3719]], "relaxed_in": "r²SCAN+rVV10", "starting_structure": "a calculated one from the Alexandria database"}, "ground_state": {"method": "r²SCAN+rVV10", "program": "dft", "energy_above_hull_meV_per_atom": 15, "magnetic_order": "none"}, "notes_on_the_results": {"notes": ["By Löwdin's projections, Sb1's valence shell holds 1.63 s and 4.60 p electrons, of which the p orbital along the axis of Vzz holds 1.50 electrons, and the two across it 1.55 each on average; Sb2's valence shell holds 1.60 s and 4.49 p electrons, of which the p orbital along the axis of Vzz holds 1.51 electrons, and the two across it 1.49 each on average; Sb3's valence shell holds 1.55 s and 3.92 p electrons, of which the p orbital along the axis of Vzz holds 0.97 electrons, and the two across it 1.48 each on average. These counts move charge from anions to cations, so they compare only between sites with like neighbours, and to about 0.03 electron. In our tests such counts followed large changes of a gradient, but not always those of about 10%. In a few test crystals an s electron was worth about −19 mm/s of shift, and a p electron +1."]}, "run_times": {"this_property": ["r²SCAN+rVV10 single point with electric field gradients (14 atoms, 108 k-points): 12 s on 16 vCPUs (AMD EPYC).", "r²SCAN+rVV10 single point (14 atoms, 108 k-points): 16 s on 16 vCPUs (AMD EPYC).", "Together these used 7.5 vCPU-minutes."]}}